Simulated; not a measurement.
{"material": "amorphous Ge₀.₇Zr₀.₃O₂ on GaN", "family": "amorphous insulators on GaN and silicon carbide", "design": {"channel": "GaN", "host": "Ge", "guest": "Zr", "share": 0.3, "nitrogen": 0}, "what": "one cell of amorphous Ge₀.₇Zr₀.₃O₂", "formula": "Zr11Ge26O74", "method": "Quenched from the melt with the learned potential PET-MAD, which also gave the vibrations, and relaxed with its cell in r²SCAN (our DFT code). The gap with vibrations is from one snapshot, so its difference from the gap at rest is noisy. A gap is at Γ. It passes over one filled level for every 20 anions, and up to as many empty ones that are spread over fewer than ten atoms. The optical permittivity is from r²SCAN in VASP.", "check_against_measurements": {"summary": "Barriers for holes were compared with 18 photoemission values from three groups, mostly of simple oxides on GaN. A change of insulator within one group's values was 0.63 eV off, against 1.03 eV for predicting no change, but among the metal oxides alone it was hardly better than predicting no change. Barriers for electrons failed the same check (1.6 eV off, no better than no change), and oxynitrides, the interface's own dipole and the other properties are unchecked.", "properties": {"barrier for holes": {"bar": "missed, with an error in a change of 0.63 eV, where 0.5 was allowed and predicting no change gives 1.03", "least_change_taken_as_resolved": "0.65 eV"}}, "failed": {"barrier for electrons": "an error in a change of 1.63 eV, against a bar of 0.50 and 1.60 for predicting no change"}}, "known_limit": "Against 12 measured cases on GaN and SiC, ten of this method's conduction edges were within about 0.8 eV, as often high as low. MgO's was about 3 eV too low, and that of an oxide of Al and Ti 1.5 eV too high. So a change in the barrier for electrons between insulators was no better than predicting none.", "caveats": ["By our own rule, a cell is partly crystallised if its cations' strongest Bragg peak is over half a perfect crystal's. Glassy ones have 0.15 to 0.4 of it, and some lie between.", "The hybrid's gaps of these glasses can miss those of real films by about 2 eV either way. Silica's is 9.9 eV against a measured 8.9 (Afanas'ev and Stesmans, 2000), and MgO's barriers on GaN are 2.3 eV for holes and 0.1 for electrons, against a measured 1.2 and 2.8 (Supardan and colleagues, 2019)."], "quench_ps": 15.0, "partly_crystallised": false, "density_g_cm3": 4.023, "optical_permittivity_zz": 3.037, "gap_ev": {"r2scan": 4.08, "hse06": 5.254, "dielectric_dependent_pbe0": 6.834, "dielectric_dependent_pbe0_with_vibrations": 6.529}, "cations": {"Ge": {"anions_around": 4.038, "median_bond_angstrom": 1.751}, "Zr": {"anions_around": 5.636, "median_bond_angstrom": 2.082}}, "largest_force_left_ev_angstrom": 0.029, "structure_from_learned_potential": {"lattice_angstrom": [[11.913, 0.0, 0.0], [0.0, 11.913, 0.0], [0.0, 0.0, 11.913]], "sites_fractional": [["Zr", 0.9525, 0.8074, 0.5892], ["O", 0.7284, 0.9131, 0.2766], ["O", 0.8699, 0.7121, 0.2703], ["Ge", 0.6447, 0.2339, 0.0906], ["Ge", 0.7794, 0.1576, 0.8929], ["Zr", 0.0181, 0.7159, 0.8813], ["O", 0.835, 0.7765, 0.8587], ["Ge", 0.1843, 0.5154, 0.2198], ["Ge", 0.481, 0.6062, 0.6342], ["O", 0.5002, 0.2285, 0.0537], ["Ge", 0.8652, 0.4424, 0.3233], ["O", 0.1294, 0.4917, 0.0832], ["O", 0.2525, 0.3513, 0.6591], ["Ge", 0.9575, 0.1756, 0.2799], ["Ge", 0.2632, 0.5733, 0.8039], ["Ge", 0.5258, 0.956, 0.8048], ["O", 0.6901, 0.68, 0.4597], ["O", 0.5566, 0.8773, 0.4481], ["Ge", 0.4202, 0.2088, 0.5055], ["O", 0.7314, 0.4499, 0.3878], ["O", 0.9523, 0.6577, 0.0256], ["O", 0.0228, 0.3366, 0.5361], ["O", 0.6094, 0.5268, 0.6225], ["Ge", 0.9213, 0.32, 0.6408], ["O", 0.0107, 0.8501, 0.7614], ["O", 0.4062, 0.1867, 0.6492], ["Ge", 0.4669, 0.7239, 0.8676], ["O", 0.462, 0.4711, 0.0206], ["O", 0.5244, 0.0911, 0.8567], ["O", 0.1359, 0.7846, 0.9615], ["O", 0.6021, 0.8679, 0.0813], ["O", 0.9888, 0.3535, 0.7679], ["O", 0.9744, 0.9165, 0.2385], ["O", 0.6964, 0.3638, 0.0525], ["Zr", 0.6512, 0.3918, 0.7454], ["Zr", 0.7173, 0.791, 0.9975], ["O", 0.8729, 0.6624, 0.6214], ["O", 0.5163, 0.7124, 0.7286], ["O", 0.4199, 0.3395, 0.2678], ["O", 0.2908, 0.2517, 0.4422], ["Ge", 0.0194, 0.2432, 0.8615], ["O", 0.0645, 0.9994, 0.0304], ["O", 0.0547, 0.7408, 0.4782], ["O", 0.8402, 0.8964, 0.0522], ["Zr", 0.7712, 0.5624, 0.5395], ["Ge", 0.2005, 0.3916, 0.9991], ["O", 0.2903, 0.3399, 0.1063], ["O", 0.8375, 0.0335, 0.8354], ["O", 0.8891, 0.495, 0.19], ["O", 0.3253, 0.5527, 0.2053], ["Ge", 0.8766, 0.6337, 0.1459], ["O", 0.4556, 0.0756, 0.4593], ["O", 0.1597, 0.5396, 0.5053], ["Ge", 0.559, 0.9976, 0.5289], ["O", 0.2904, 0.8828, 0.1247], ["O", 0.203, 0.9658, 0.8104], ["Zr", 0.179, 0.3763, 0.5114], ["O", 0.1165, 0.2781, 0.9642], ["O", 0.055, 0.1304, 0.7764], ["O", 0.5236, 0.308, 0.4733], ["O", 0.3385, 0.662, 0.8942], ["O", 0.0998, 0.1968, 0.266], ["O", 0.259, 0.4433, 0.8745], ["Ge", 0.0639, 0.6094, 0.4219], ["O", 0.6862, 0.065, 0.5248], ["O", 0.5474, 0.7445, 0.2769], ["O", 0.8064, 0.9021, 0.6465], ["O", 0.31, 0.0994, 0.2428], ["O", 0.914, 0.0978, 0.3943], ["Ge", 0.3711, 0.9956, 0.1646], ["Ge", 0.0781, 0.9894, 0.7394], ["Ge", 0.5948, 0.8763, 0.2262], ["Zr", 0.2573, 0.2503, 0.264], ["O", 0.4854, 0.3776, 0.7541], ["O", 0.8701, 0.186, 0.6285], ["Ge", 0.9424, 0.9848, 0.1108], ["Zr", 0.6235, 0.5131, 0.0266], ["O", 0.3466, 0.5612, 0.6799], ["Ge", 0.3646, 0.2975, 0.7382], ["O", 0.6758, 0.4906, 0.8666], ["Ge", 0.4301, 0.1565, 0.9486], ["O", 0.1776, 0.4051, 0.3209], ["O", 0.7375, 0.6438, 0.0891], ["O", 0.7064, 0.2443, 0.802], ["Ge", 0.7957, 0.9012, 0.7898], ["O", 0.1239, 0.6173, 0.7927], ["O", 0.9001, 0.2226, 0.9417], ["Ge", 0.5607, 0.7343, 0.4234], ["O", 0.8924, 0.3031, 0.3136], ["O", 0.5766, 0.681, 0.953], ["O", 0.5612, 0.4829, 0.2092], ["O", 0.6466, 0.232, 0.2376], ["O", 0.4986, 0.9865, 0.2351], ["O", 0.4581, 0.6577, 0.4973], ["O", 0.514, 0.9523, 0.6617], ["Zr", 0.5881, 0.3575, 0.3258], ["O", 0.022, 0.983, 0.6016], ["O", 0.8723, 0.8775, 0.452], ["O", 0.8021, 0.4115, 0.6335], ["Ge", 0.4173, 0.4452, 0.1588], ["Zr", 0.2062, 0.9304, 0.9802], ["Ge", 0.8605, 0.8557, 0.3077], ["O", 0.3516, 0.0539, 0.02], ["O", 0.6555, 0.8913, 0.8465], ["O", 0.9281, 0.533, 0.4282], ["O", 0.0982, 0.6188, 0.2789], ["O", 0.3345, 0.2325, 0.8682], ["O", 0.8996, 0.1191, 0.1566], ["O", 0.4321, 0.8687, 0.8772], ["O", 0.7048, 0.1231, 0.0153], ["Zr", 0.8526, 0.0502, 0.5364]]}, "structure_after_r2scan": {"lattice_angstrom": [[11.576, -0.088, -0.048], [-0.088, 12.282, 0.025], [-0.048, 0.025, 11.835]], "sites_fractional": [["Zr", 0.956, 0.8093, 0.5882], ["O", 0.7305, 0.909, 0.2768], ["O", 0.8824, 0.7202, 0.275], ["Ge", 0.648, 0.2382, 0.0857], ["Ge", 0.7724, 0.1543, 0.8856], ["Zr", 0.0187, 0.7204, 0.8805], ["O", 0.8345, 0.7843, 0.8596], ["Ge", 0.1857, 0.514, 0.2198], ["Ge", 0.4788, 0.6074, 0.6364], ["O", 0.5, 0.2342, 0.0442], ["Ge", 0.8716, 0.4444, 0.3252], ["O", 0.1263, 0.4899, 0.0831], ["O", 0.2477, 0.3474, 0.6567], ["Ge", 0.9502, 0.1798, 0.2801], ["Ge", 0.2586, 0.5686, 0.8053], ["Ge", 0.5118, 0.9496, 0.8072], ["O", 0.6906, 0.678, 0.4594], ["O", 0.5574, 0.8735, 0.4541], ["Ge", 0.42, 0.2021, 0.504], ["O", 0.7361, 0.4482, 0.393], ["O", 0.9561, 0.6671, 0.0296], ["O", 0.0157, 0.3393, 0.5275], ["O", 0.6077, 0.5284, 0.6247], ["Ge", 0.9185, 0.3182, 0.6382], ["O", 0.0201, 0.8501, 0.7572], ["O", 0.404, 0.1851, 0.6489], ["Ge", 0.4644, 0.7203, 0.871], ["O", 0.4666, 0.4734, 0.02], ["O", 0.5208, 0.0834, 0.8519], ["O", 0.1445, 0.7868, 0.9565], ["O", 0.5948, 0.8642, 0.0803], ["O", 0.9937, 0.3437, 0.765], ["O", 0.9812, 0.9264, 0.2383], ["O", 0.7027, 0.3648, 0.0485], ["Zr", 0.6515, 0.3942, 0.7471], ["Zr", 0.7175, 0.7913, 0.0011], ["O", 0.8754, 0.666, 0.6216], ["O", 0.5141, 0.7116, 0.731], ["O", 0.4223, 0.343, 0.2706], ["O", 0.2901, 0.2521, 0.4405], ["Ge", 0.0227, 0.2363, 0.8596], ["O", 0.0651, 0.0007, 0.023], ["O", 0.0625, 0.7385, 0.482], ["O", 0.839, 0.9015, 0.0537], ["Zr", 0.7726, 0.564, 0.5412], ["Ge", 0.1967, 0.3919, 0.9997], ["O", 0.2919, 0.3447, 0.1065], ["O", 0.8231, 0.035, 0.8205], ["O", 0.8898, 0.5052, 0.194], ["O", 0.3312, 0.5502, 0.2072], ["Ge", 0.8827, 0.641, 0.1525], ["O", 0.4461, 0.0693, 0.4617], ["O", 0.168, 0.5365, 0.5046], ["Ge", 0.5483, 0.9905, 0.5339], ["O", 0.2865, 0.8928, 0.1333], ["O", 0.2138, 0.97, 0.8093], ["Zr", 0.1783, 0.3769, 0.5069], ["O", 0.1146, 0.2769, 0.9689], ["O", 0.0618, 0.127, 0.7767], ["O", 0.5304, 0.2955, 0.4727], ["O", 0.337, 0.6514, 0.8991], ["O", 0.0979, 0.1946, 0.2716], ["O", 0.251, 0.4403, 0.8716], ["Ge", 0.072, 0.6116, 0.4249], ["O", 0.6788, 0.0587, 0.5394], ["O", 0.5424, 0.7468, 0.2791], ["O", 0.804, 0.8956, 0.6436], ["O", 0.3199, 0.112, 0.2364], ["O", 0.8993, 0.1085, 0.3957], ["Ge", 0.3736, 0.002, 0.1679], ["Ge", 0.0845, 0.9906, 0.7389], ["Ge", 0.5928, 0.8738, 0.2262], ["Zr", 0.257, 0.2532, 0.2625], ["O", 0.4821, 0.3752, 0.7551], ["O", 0.8667, 0.1869, 0.6275], ["Ge", 0.9437, 0.991, 0.1097], ["Zr", 0.6324, 0.5129, 0.0279], ["O", 0.3434, 0.5564, 0.6815], ["Ge", 0.361, 0.293, 0.7358], ["O", 0.6814, 0.4937, 0.8663], ["Ge", 0.4307, 0.1549, 0.9436], ["O", 0.1746, 0.4039, 0.3179], ["O", 0.7392, 0.6496, 0.0956], ["O", 0.7019, 0.248, 0.8011], ["Ge", 0.7866, 0.9009, 0.7867], ["O", 0.1178, 0.6166, 0.7932], ["O", 0.9002, 0.2103, 0.9374], ["Ge", 0.5586, 0.7352, 0.426], ["O", 0.8925, 0.3105, 0.2962], ["O", 0.5793, 0.6793, 0.9544], ["O", 0.5716, 0.4781, 0.21], ["O", 0.6488, 0.2334, 0.2333], ["O", 0.5032, 0.9857, 0.2401], ["O", 0.4534, 0.6591, 0.4995], ["O", 0.4927, 0.9443, 0.6636], ["Zr", 0.5944, 0.3527, 0.3266], ["O", 0.0224, 0.9861, 0.602], ["O", 0.8814, 0.8844, 0.4513], ["O", 0.8024, 0.4127, 0.6345], ["Ge", 0.4223, 0.4455, 0.1594], ["Zr", 0.2115, 0.9302, 0.9799], ["Ge", 0.8681, 0.8597, 0.3071], ["O", 0.3581, 0.0514, 0.0191], ["O", 0.6456, 0.8865, 0.8464], ["O", 0.9331, 0.5361, 0.4303], ["O", 0.1045, 0.6176, 0.28], ["O", 0.3296, 0.2278, 0.8655], ["O", 0.8974, 0.1199, 0.1551], ["O", 0.4205, 0.8594, 0.882], ["O", 0.6995, 0.1255, 0.012], ["Zr", 0.851, 0.0503, 0.5407]]}, "run_times": ["r²SCAN and HSE06 on the channel's crystal in our DFT code (4 atoms): 11 s on 16 vCPUs (Intel Xeon).", "melt, quench and vibrations of the glass with PET-MAD, 6 runs (111 atoms): 2,036 to 2,471 s each on 4 vCPUs (AMD EPYC).", "r²SCAN relaxation of the glass in our DFT code, 6 runs (111 atoms): 193 to 718 s each on 16 vCPUs (AMD EPYC, Intel Xeon).", "levels of the glass in our DFT code, once with HSE06 and twice with dielectric-dependent PBE0, 6 runs (111 atoms): 294 to 1,999 s each on 16 vCPUs (AMD EPYC, Intel Xeon).", "melt and quench of the insulator on the channel with PET-MAD, 10 runs (297 atoms): 1,372 to 2,050 s each on 16 vCPUs (AMD EPYC).", "r²SCAN relaxation of the stack in our DFT code, 10 runs (387 atoms): 404 to 2,737 s each on 16 vCPUs (AMD EPYC, Intel Xeon)."]}